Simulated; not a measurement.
{"formula": "CrTiO3", "space_group": "P1", "property": "magnetic ordering temperature, exchange couplings and magnons", "method": {"name": "r²SCAN+U (U = 1 eV on Cr and 1.4 eV on Ti) fit to collinear orders' energies, with a classical Monte Carlo", "program": "The DFT code and UppASD 6.0.2", "known_error": "On oxides and fluorides with a U it was mostly too low, and came within a quarter of the measured ordering temperature for 7 of 9 in our first test but only 1 of 11 in a second, where it gave 0.1 to 2 times the measured one, and it was far too high for a ferromagnetic iodide."}, "notes": ["These values belong to the calculated collinear order, which may well not be the real one, and another order would have others.", "The couplings are from the energies of collinear orders, with the relaxed crystal held. 43 runs were made, in cells of up to 40 atoms. The k-meshes have 24 to 60 points.", "The Curie–Weiss temperature is much rougher than an ordering temperature, and can have the wrong sign where couplings compete.", "A coupling's neighbours are the number of such pairs that an atom of its first site has, on average.", "With a U the couplings and magnons may still be too strong. Classical spins order too low, which can hide that in the temperature.", "An element's sites are numbered as they come in the structure.", "The remaining notes are on the crystal's structure and ground state.", "The crystal's structure is within 0.1 Å of space group P-1.", "In our tests on oxides, the gap in r²SCAN with a U missed measured ones by 0.5 eV on average, and was about as often too wide as too narrow.", "r²SCAN+U can choose the wrong magnetic order, or give one to a crystal that really has none.", "With a U, an order of the d orbitals can distort a crystal far more than it really does."], "caution": "Some of these results are doubtful; see the notes after them.", "structure": {"cell": {"a": 5.044, "b": 5.051, "c": 5.416, "alpha": 63.62, "beta": 63.24, "gamma": 60.21}, "sites": [["Cr", "1a", 0, 0, 0], ["Cr", "1a", 0.3109, 0.3073, 0.0706], ["Ti", "1a", 0.5062, 0.5144, 0.4756], ["Ti", "1a", 0.8122, 0.7907, 0.5949], ["O", "1a", 0.0923, 0.4006, 0.791], ["O", "1a", 0.2106, 0.92, 0.2779], ["O", "1a", 0.3939, 0.7096, 0.7894], ["O", "1a", 0.5988, 0.2077, 0.288], ["O", "1a", 0.7102, 0.1048, 0.7897], ["O", "1a", 0.9134, 0.6061, 0.2704]], "relaxed_in": "r²SCAN+U (U = 1 eV on Cr and 1.4 eV on Ti)", "starting_structure": "a calculated one from the Open Quantum Materials Database"}, "values": {"neel_temperature_K": null, "mean_field_temperature_K": null, "curie_weiss_temperature_K": -49, "model_keeps_the_order": null, "magnon_bandwidth_meV": null, "mean_spins_with_what_they_induce_μB": {"Cr1": 3.0, "Cr2": 3.0, "Ti2": 1.0, "Ti1": 1.0}, "chief_couplings": [{"pair": "Cr1–Ti2", "distance_Å": 2.76, "neighbours": 1, "spins": "opposed", "J_meV": -7.8}, {"pair": "Cr1–Ti2", "distance_Å": 3.43, "neighbours": 1, "spins": "opposed", "J_meV": 2.7}, {"pair": "Cr1–Ti2", "distance_Å": 3.52, "neighbours": 1, "spins": "opposed", "J_meV": 3.8}, {"pair": "Cr2–Ti1", "distance_Å": 2.76, "neighbours": 1, "spins": "opposed", "J_meV": -9.4}, {"pair": "Cr2–Ti1", "distance_Å": 3.47, "neighbours": 1, "spins": "parallel", "J_meV": 9.8}, {"pair": "Cr1–Cr2", "distance_Å": 2.92, "neighbours": 1, "spins": "opposed", "J_meV": -6.9}, {"pair": "Cr1–Cr2", "distance_Å": 2.93, "neighbours": 1, "spins": "opposed", "J_meV": -11.4}, {"pair": "Cr1–Cr2", "distance_Å": 2.96, "neighbours": 1, "spins": "parallel", "J_meV": -3.3}, {"pair": "Ti2–Ti1", "distance_Å": 2.93, "neighbours": 2, "spins": "parallel", "J_meV": 9.8}, {"pair": "Cr1–Ti1", "distance_Å": 3.64, "neighbours": 1, "spins": "opposed", "J_meV": -14.6}, {"pair": "Cr1–Ti1", "distance_Å": 3.68, "neighbours": 1, "spins": "opposed", "J_meV": 12.3}, {"pair": "Cr1–Ti1", "distance_Å": 3.75, "neighbours": 1, "spins": "opposed", "J_meV": 3.4}, {"pair": "Cr1–Ti1", "distance_Å": 3.8, "neighbours": 1, "spins": "parallel", "J_meV": 7.8}, {"pair": "Cr2–Ti2", "distance_Å": 3.66, "neighbours": 1, "spins": "parallel", "J_meV": 14.2}, {"pair": "Cr2–Ti2", "distance_Å": 3.7, "neighbours": 1, "spins": "opposed", "J_meV": -9.5}, {"pair": "Cr2–Ti2", "distance_Å": 3.83, "neighbours": 1, "spins": "parallel", "J_meV": 3.5}]}, "ground_state": {"method": "r²SCAN+U", "program": "dft", "energy_above_hull_meV_per_atom": 23, "magnetic_order": "antiferromagnetic"}, "notes_on_the_results": {"notes": ["They are fitted to E = −Σ J e·e over pairs of unit vectors, so a positive J favours parallel spins. There are 26 couplings, out to 3.9 Å, which take in those of longer bonds. Of the couplings, 9 are too small to tell from none, and taken as none. The fit misses the energies by 1.7 meV per spin, where those energies span 41 meV per spin. So large a misfit could hide weak couplings that matter, so the results are rough.", "All of one atom's couplings add up to: Cr1 +23.0, Cr2 +61.4, Ti2 +48.0, Ti1 +45.5 meV. In such a sum each counts as positive where it favours this order. In the model, parallel spins lie 19 meV per spin above this order, with the structure held.", "Cooled in UppASD, the model ends in a spiral or canted state, 0.64 meV per spin below this order. That gain is 2.8% of the cooled state's energy. In that state the Cr2–Ti2 pairs at 3.66 Å that are parallel in this order have a mean cosine of +0.36, and the Cr1–Ti1 pairs at 3.75 Å that are opposed in this order have a mean cosine of +0.23. The gain is under twice what the fit misses its own energies by, so it doesn't show which state is really lower.", "In a classical Monte Carlo (UppASD) the cooled state orders at 92 K, against 186 K in mean field. Since that state isn't the collinear order that was calculated, neither of its temperatures is given as a value.", "With the same couplings, quantum spins that all had one S would have mean-field and Curie–Weiss temperatures (S + 1)/S times as large as these classical ones. But the model's moments differ in size, and if the real spins do too, no such factor holds.", "The remaining notes are on the crystal's structure and ground state.", "The crystal's relaxation began in space group R-3 with 10 atoms in the primitive cell, and didn't keep that symmetry.", "The lowest calculated mixture of competing phases rests on the fitted energy of Cr, with which that metal's compounds are usually off by 0.1 eV for each of its atoms, and seldom by over 0.3. Alloys and other metal-rich compounds of Cr are left out in r²SCAN+U, and one of them might lower the mixture."]}, "run_times": {"this_property": ["r²SCAN+U single point, 43 runs (spin-polarised): from 19 s (20 atoms, 60 k-points) to 79 s (40 atoms, 30 k-points) on 16 vCPUs (AMD EPYC), summing to 33 min.", "UppASD, classical Heisenberg Monte Carlo temperature scan with the model's ground state (8 spins and 34 couplings per cell, supercells of some thousands of spins): 24 s on 16 vCPUs (AMD EPYC).", "Together these used 8.9 vCPU-hours."]}}